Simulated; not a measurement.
{"formula": "K2Nd(NO3)5·2H2O", "space_group": "Fdd2", "property": "refractive index and optical absorption", "method": {"name": "r²SCAN by independent particles, moved to HSE06's gap, without excitons, local fields, phonons or spin–orbit coupling", "program": "our DFT code", "known_error": "We have no test with 4f electrons held in the core, and in our tests on 54 other crystals with direct gaps over 1.2 eV, it missed the refractive index measured below the gap by 3% on average."}, "notes": ["The 4f electrons of Nd are held in the core, so every transition from or to them is missing, and the real crystal can absorb light below these onsets.", "The nitrate ion also absorbs light near 4.1 eV, by an excitation within the ion, which a band gap leaves out (in water at 303 nm: Holliman et al., 2017, Sci. Rep. 7, 11105).", "Coordinates of k are in the reciprocal axes of the conventional cell.", "The remaining notes are on the crystal's structure and ground state.", "Nd is calculated as trivalent, with its 4f electrons held in the core, so their moment and levels are left out. Its PAW file is pslibrary's, regenerated with an added f projector that was set by agreement with VASP.", "The gap in r²SCAN is usually too narrow, but the 4f levels that are left out, above all Pr's and Tb's, can really lie inside a wide gap, and make the real one narrower still."], "values": {"refractive_index_at_long_wavelengths": 1.59, "electronic_permittivity": 2.53, "refractive_index_at_589_nm": 1.61, "refractive_index_at_589_nm_by_polarisation": {"along a": 1.66, "along b": 1.57, "along c": 1.61}, "birefringence_at_long_wavelengths": 0.087, "birefringence_at_589_nm": 0.093, "abbe_number": 42, "onset_of_direct_absorption_at_1_per_μm_eV": 5.64, "onset_above_band_gap_eV": 0.04, "onset_of_direct_absorption_at_10_per_μm_eV": 6.51, "direct_absorption_at_589_nm_per_μm": 0, "efficiency_of_an_ideal_solar_cell_0.5_μm_thick_by_direct_absorption_percent": 0.0}, "structure": {"cell": {"a": 11.202, "b": 21.241, "c": 12.25}, "sites": [["K", "16b", 0.057, 0.1019, 0], ["Nd", "8a", 0, 0, 0.5156], ["N", "8a", 0, 0, 0.7678], ["N", "16b", 0.0106, 0.24, 0.3253], ["N", "16b", 0.0571, 0.0742, 0.3084], ["H", "16b", 0.0364, 0.3543, 0.9734], ["H", "16b", 0.0651, 0.141, 0.5558], ["O", "8a", 0, 0, 0.8685], ["O", "16b", 0.012, 0.3777, 0.0379], ["O", "16b", 0.0294, 0.2114, 0.7775], ["O", "16b", 0.0437, 0.4549, 0.2141], ["O", "16b", 0.0487, 0.4394, 0.8373], ["O", "16b", 0.0667, 0.2999, 0.8566], ["O", "16b", 0.0772, 0.1019, 0.2222], ["O", "16b", 0.1172, 0.232, 0.3407], ["O", "16b", 0.1101, 0.3085, 0.6219]], "relaxed_in": "r²SCAN", "starting_structure": "a calculated one from the Materials Project"}, "ground_state": {"method": "r²SCAN", "program": "our DFT code", "energy_above_hull_meV_per_atom": 0, "magnetic_order_without_4f_moments": "none"}, "notes_on_the_results": {"notes": ["Every transition is moved up by 1.49 eV, which makes the least direct gap 5.61 eV, as in HSE06. That is also its band gap, to within 0.02 eV.", "The transition across r²SCAN's least direct gap, at a point near k = (0.29, 0, 0), is forbidden or nearly so: its Kane energy 2|p|²/m is under 0.01 eV. The first transition at that point whose mean Kane energy is 1 eV or more lies 1.26 eV higher.", "Some polarisation reaches 1 per μm at 5.64 eV, and at 5.73 eV all of them do, a spread of 0.09 eV. By axis, it is first reached at 5.73 eV along a, 5.64 eV along b and 5.64 eV along c.", "Up to 13 eV, the mean ε₂, smoothed by 0.1 eV, has peaks of 5.4 at 7.2 eV, 1.9 at 9.1 eV and 1.9 at 11.6 eV.", "The onsets share the error of HSE06's gap. In our tests on crystals other than halides to which it gave 4 to 6 eV, HSE06 missed 14 measured band gaps by 0.4 eV on average, nearly always too narrow, and 28 edges of absorption by as much, either way."]}, "run_times": {"this_property": ["Our DFT code, HSE06 single point with band energies (58 atoms, 9 k-points, bands at 5 k-points): 8.4 min on 16 vCPUs (AMD EPYC).", "Our DFT code, r²SCAN single point with independent-particle optics (58 atoms, 32 k-points, 331 bands, k·p interpolation between the k-points): 77 s on 16 vCPUs (AMD EPYC).", "Our DFT code, r²SCAN single point with independent-particle optics (58 atoms, 32 k-points, 1 k-point for the optics, 105 empty bands): 55 s on 16 vCPUs (AMD EPYC).", "Together these used 2.8 vCPU-hours."]}}